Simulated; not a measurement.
{"formula": "CaScAlSiO6", "space_group": "C2", "property": "dielectric response", "method": {"name": "r²SCAN perturbation theory, at 0 K", "program": "dft", "known_error": "In our tests against measurements, in r²SCAN, electronic permittivities under 5, in transition metals' compounds, were typically 10% off (4 crystals), and static ones under 20 were 4% off (85, mostly measured at room temperature)."}, "notes": ["The indices and the reflectance, at normal incidence, hold well below the gap and above the vibrations, and the polarisability is by Clausius and Mossotti's relation. A single permittivity is a mean over directions, and the single index and the reflectance follow from the mean electronic permittivity. The principal indices are listed lowest first, and the birefringence is their spread.", "Tensors have x along a and y in the plane of a and b, and a Born tensor is that of the atom at its site's listed position, with a row for each direction of the field. An element's sites are numbered in the structure's order.", "The listed frequencies are harmonic, at Γ and transverse, with each degenerate set given once. Stability away from Γ wasn't calculated.", "The static permittivity is for a cell that keeps its shape, so it leaves out any part from a piezoelectric strain.", "The remaining notes are on the crystal's structure and ground state.", "The gap in r²SCAN is typically 20 to 30% too narrow, by our tests."], "values": {"static_permittivity": 9.68, "electronic_permittivity": 3.17, "ionic_permittivity": 6.51, "refractive_index": 1.78, "principal_refractive_indices": [1.771, 1.782, 1.792], "birefringence": 0.021, "reflectance_below_the_gap": 0.079, "electronic_polarisability_Å3_per_formula_unit": 11.7, "static_permittivity_tensor": [[9.86, 0, -0.85], [0, 9.51, 0], [-0.85, 0, 9.68]], "electronic_permittivity_tensor": [[3.14, 0, 0.02], [0, 3.18, 0], [0.02, 0, 3.21]], "born_charges_e": [{"site": "Ca1", "mean": 2.4, "tensor": [[2.15, 0, 0], [0, 2.49, 0], [0.14, 0, 2.58]]}, {"site": "Ca2", "mean": 2.41, "tensor": [[2.18, 0, 0.03], [0, 2.46, 0], [0.01, 0, 2.58]]}, {"site": "Sc1", "mean": 3.71, "tensor": [[3.59, 0, -0.19], [0, 3.64, 0], [-0.09, 0, 3.92]]}, {"site": "Sc2", "mean": 3.59, "tensor": [[3.57, 0, -0.2], [0, 3.73, 0], [-0.45, 0, 3.48]]}, {"site": "Al", "mean": 2.8, "tensor": [[2.81, 0.36, 0.15], [0.13, 2.73, 0.16], [0.18, 0.01, 2.85]]}, {"site": "Si", "mean": 3.29, "tensor": [[3.44, -0.36, 0.18], [-0.22, 3.19, -0.24], [0.19, -0.09, 3.25]]}, {"site": "O1", "mean": -2.17, "tensor": [[-2.13, 0.26, -0.21], [0.18, -1.96, -0.21], [-0.15, -0.13, -2.41]]}, {"site": "O2", "mean": -2.05, "tensor": [[-2.44, -0.26, -0.32], [-0.24, -1.72, 0.15], [-0.3, 0.1, -1.99]]}, {"site": "O3", "mean": -2.1, "tensor": [[-2.11, -0.8, 0.04], [-0.75, -2.31, 0.14], [0.02, 0.18, -1.87]]}, {"site": "O4", "mean": -2.02, "tensor": [[-1.98, 0.82, -0.04], [0.82, -2.45, 0.05], [-0.06, 0.02, -1.65]]}, {"site": "O5", "mean": -1.9, "tensor": [[-1.63, 0.13, 0.12], [0.1, -1.85, -0.44], [0.09, -0.45, -2.23]]}, {"site": "O6", "mean": -1.9, "tensor": [[-1.72, -0.23, 0.25], [-0.16, -1.79, 0.41], [0.22, 0.43, -2.21]]}], "infrared_active_frequencies_cm-1": [109, 131, 138, 150, 160, 169, 187, 205, 209, 215, 219, 233, 241, 256, 272, 274, 276, 292, 295, 301, 316, 321, 324, 346, 349, 354, 369, 372, 385, 404, 405, 409, 446, 466, 479, 486, 497, 525, 529, 541, 553, 588, 616, 626, 648, 751, 777, 813, 831, 874, 899, 902, 918, 946, 949, 962, 972], "permittivity_that_each_adds": [0.01, 0.0, 0.58, 0.04, 0.08, 0.03, 0.0, 0.0, 0.28, 0.16, 0.43, 0.06, 0.19, 0.58, 0.0, 0.37, 0.22, 0.0, 0.04, 0.08, 0.14, 0.02, 0.07, 0.14, 0.13, 0.1, 0.18, 0.27, 0.02, 0.29, 0.03, 0.51, 0.33, 0.12, 0.02, 0.0, 0.0, 0.13, 0.02, 0.02, 0.0, 0.06, 0.01, 0.0, 0.02, 0.1, 0.03, 0.15, 0.06, 0.06, 0.01, 0.15, 0.03, 0.03, 0.0, 0.03, 0.09], "other_optical_frequencies_cm-1": [], "highest_polar_longitudinal_frequency_cm-1": 1048}, "structure": {"cell": {"a": 9.913, "b": 8.987, "c": 5.466, "beta": 106.07}, "sites": [["Ca", "2a", 0, 0, 0], ["Ca", "2b", 0, 0.3779, 0.5], ["Sc", "2a", 0, 0.5903, 0], ["Sc", "2b", 0, 0.7828, 0.5], ["Al", "4c", 0.2109, 0.094, 0.5172], ["Si", "4c", 0.2071, 0.2777, 0.0146], ["O", "4c", 0.1062, 0.5935, 0.3822], ["O", "4c", 0.121, 0.7755, 0.8963], ["O", "4c", 0.1291, 0.9283, 0.4081], ["O", "4c", 0.1386, 0.4386, 0.9254], ["O", "4c", 0.146, 0.1709, 0.7626], ["O", "4c", 0.1475, 0.2117, 0.2439]], "relaxed_in": "r²SCAN", "starting_structure": "a calculated one from the Alexandria database"}, "ground_state": {"method": "r²SCAN", "program": "dft", "energy_above_hull_meV_per_atom": 12, "magnetic_order": "none"}, "notes_on_the_results": {"notes": ["Of the 6.51 that the ions add to the mean permittivity, 0.58 comes from the vibration at 256 cm⁻¹ (kinetic energy 66% O, 12% Sc and 10% Al) and 0.58 from that at 138 cm⁻¹ (62% Ca, 20% O and 12% Sc). The polar vibrations' mean frequency, weighted by what each adds and taken over inverse squares, is 261 cm⁻¹.", "The lowest optical vibration's kinetic energy is 72% Ca and 11% O, and the highest one's 66% O and 33% Si."]}, "run_times": {"this_property": ["r²SCAN DFPT Γ-point phonons, permittivity and Born charges with their ground state (20 atoms, 45 k-points, further k-points of its own for the field's response): 43 s on 16 vCPUs (AMD EPYC)."]}}